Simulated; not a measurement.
{"formula": "FeIr8", "space_group": "I4/mmm", "property": "magnetic moments under pressure", "method": {"name": "r²SCAN, from cells of slightly less and more volume with the shape and atoms relaxed, at 0 K", "program": "dft", "known_error": "In our tests of r²SCAN on three strongly magnetic metals, the net moment's fall with pressure was within 12% of the measured one in two of them, but three times too small in YFe₂, and in 29 crystals whose d ln m/d ln V was 1 or more, another meta-GGA found no magnetic order in half, and typically differed by a factor of two in the rest."}, "notes": ["The values leave out spin–orbit coupling.", "The remaining notes are on the crystal's structure and ground state.", "r²SCAN puts the magnetic metals Cr, Fe and Co too low in energy beside many of their compounds, so one that has been made can seem unstable, most of all where that element is among its competing phases.", "r²SCAN can give a metal moments that are too large, or that the real one lacks, and can choose the wrong order."], "structure": {"cell": {"a": 8.118, "c": 3.827}, "sites": [["Fe", "2a", 0, 0, 0], ["Ir", "8h", 0.3344, 0.3344, 0], ["Ir", "8i", 0.3325, 0, 0]], "relaxed_in": "r²SCAN", "starting_structure": "a calculated one from the Alexandria database"}, "values": {"log_moment_slope_with_log_volume": 1.32, "hydrostatic_bulk_modulus_GPa": 341}, "ground_state": {"method": "r²SCAN", "program": "dft", "energy_above_hull_meV_per_atom": 38, "magnetic_order": "ferromagnetic"}, "notes_on_the_results": {"notes": ["With 2% less and more volume (steps of 0.02 in ln V), and the shape and atoms relaxed, in the same magnetic order, the pressure changes by +7.15 and −6.48 GPa, which is a bulk modulus of 341 GPa. Each 1% of volume changes a by 0.33% and c by 0.33%.", "The integral of the spin density's size, which is 0.50 μB per atom, changes by −2.70% when squeezed and by +2.60% when stretched, so d ln m/d ln V is 1.32. The net moment changes by −0.028 and +0.021 μB per formula unit."]}, "run_times": {"this_property": ["r²SCAN relaxation in a fixed cell, 5 runs (9 atoms, 648 k-points, spin-polarised): from 18 s to 25 s (both of those: 2 steps) on 16 vCPUs (AMD EPYC), summing to 1.8 min."]}}